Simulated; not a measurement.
{"material": "P2₁/c MoO₂(010) on Fm-3m HoS(100)", "family": "joints between two conductors", "design": {"substrate": "HoS", "film": "MoO2", "fit": 1}, "method": "One abrupt interface between two stoichiometric slabs in vacuum, at 0 K, with the film strained to the substrate. Indices are on the axes of each space group's standard setting. Each crystal was relaxed beforehand in r²SCAN+rVV10 in VASP. The learned potential PET-MAD ranked its faces and endings, and with D3 chose the arrangement, and but for magnetic metals and some other magnets set the film's thinning and inner displacements and each slab's far face, which DFT holds as they are. r²SCAN+rVV10 in our DFT code (PAW, 480 eV, dipole correction) relaxed up to 6 Å on each side of the interface, and the same atoms of each slab alone, for up to three pairs of endings. The values are those of the pair with the highest work of separation less the cost of its two cuts, which is the potential's less what the bare slabs gain in DFT.", "check_against_measurements": {"summary": "The works were compared with published values for 30 pairs. The 6 pairs of solid elements, whose values rest on estimated surface energies, were 0.27 J/m² off (root mean square), but the 24 of a metal on a carbide, nitride or boride, mostly measured as liquid drops and then raised by 28% (the median by which the solid metals' calculated surface energies exceed their liquids' measured surface tensions), were 1.3 J/m² too high on average, and their differences hardly beat predicting none (1.15 against 1.26 J/m²). The work functions of 41 faces, nearly all of elements, were 0.31 eV off, and 0.11 eV too low on average. Works between other compounds, and the distance, are unchecked. About a fifth of the library was added after this comparison: most of its magnets, ordered alloys and semimetals, every crystal of over 24 atoms, and those with Pr, Nd or a noble gas.", "properties": {"work of separation": {"bar": "missed, with an error in a change of 1.18 J/m², against a bar of 0.45 and 1.44 for predicting no change", "least_change_taken_as_resolved": "1.45 J/m²"}, "contact potential": {"bar": "missed, with an error in a change of 0.41 eV, against a bar of 0.30 and 0.82 for predicting no change", "least_change_taken_as_resolved": "0.45 eV"}}}, "warnings": ["MoO₂ is taken to have no magnetic order, and so has no spin here, whether or not r²SCAN would give it a moment.", "The 4f electrons of Ho are held in the core, as for a trivalent atom, by pslibrary's PAW files with an added f projector that was set by agreement with VASP.", "Nothing tests how far the two crystals would react in time, or whether this interface could be grown. Other faces, endings or oxygen contents can give very different values."], "caution": "Some of these results are doubtful; see the notes after them.", "substrate": {"formula": "HoS", "space_group": "Fm-3m", "lattice_lengths_A": [5.457, 5.457, 5.457], "face": "(100)", "cells_in_the_ending": 1, "outer_planes_before_relaxing": "HoS, HoS at 2.7 Å", "on_the_relaxed_bare_face": "each element's outermost atom lies at a depth of 0.0 Å for S and 0.4 Å for Ho", "bare_work_function_eV": 2.4}, "film": {"formula": "MoO2", "space_group": "P2_1/c", "lattice_lengths_A": [5.534, 4.865, 5.636], "face": "(010)", "cells_in_the_ending": 1, "outer_planes_before_relaxing": "O₂, Mo₂ at 1.1 Å, O₂ at 2.1 Å, O₂ at 2.5 Å", "on_the_relaxed_bare_face": "each element's outermost atom lies at a depth of 0.0 Å for O and 1.3 Å for Mo", "note": "The lattice lengths are the unstrained crystal's, and the bare levels the strained film's.", "bare_work_function_eV": 6.27}, "fit": "3 cells of MoO₂(010) on 5 of HoS(100), with [001] along [001], in 74.5 Å² and 140 atoms; the film is strained by −3.1% and −5.0% in the plane and +4.5% along its normal", "values": {"work_of_separation_J_per_m2": 2.25, "shortest_distance_across_A": 2.11, "contact_potential_eV": 3.86}, "standard_errors": {}, "definitions": {"work_of_separation_J_per_m2": "The energy to part the interface into two relaxed slabs, with the film still strained.", "shortest_distance_across_A": "The shortest distance between an atom of the substrate and one of the film.", "contact_potential_eV": "The film's work function less the substrate's, on the bare faces that join."}, "search": ["the learned potential PET-MAD, with D3's dispersion, relaxed 32 placings, and has a work of separation of 2.03 J/m² for this one", "HoS ends, before relaxing and in one cell of its face, in HoS, HoS at 2.7 Å", "MoO₂ ends, before relaxing and in one cell of its face, in O₂, Mo₂ at 1.1 Å, O₂ at 2.1 Å, O₂ at 2.5 Å", "the potential has no spin, and was given Y in place of Ho"], "other_endings": [], "bonding": "shortest distance across 2.11 Å (O–Ho, the film's atom first); contacts within 1.17 times their covalent radii and 0.7 Å of both atoms' shortest: O–Ho 12.1 per nm² at 2.11–2.43 Å, Mo–Ho 1.3 per nm² at 3.00 Å", "structure": {"cell_A": [[3.859, 3.859, 0.0], [-11.576, 7.718, 0.0], [0.0, 0.0, 40.32]], "symbols": "Ho S Ho S Ho S Ho S Ho S Ho S Ho S Ho S Ho S Ho S Ho S Ho S Ho S Ho S Ho S Ho S Ho S Ho S Ho S Ho S Ho S Ho S Ho S Ho S Ho S O O Mo Mo O O O O Mo Mo O O O O Mo Mo O O O O Mo Mo O O O O Mo Mo O O O O Mo Mo O O O O Mo Mo O O O O Mo Mo O O O O Mo Mo O O O O Mo Mo O O O O Mo Mo O O O O Mo Mo O O O O Mo Mo O O O O Mo Mo O O O O Mo Mo O O", "substrate_atoms": 50, "positions_from_the_learned_potential_A": [[-7.72, 7.72, 7.31], [-5.79, 9.65, 7.0], [-5.79, 9.65, 9.88], [-7.72, 7.72, 9.95], [-7.72, 7.72, 12.67], [-5.79, 9.65, 12.67], [-5.76, 9.71, 15.38], [-7.66, 7.76, 15.51], [-7.49, 7.99, 19.02], [-5.66, 9.91, 18.12], [-3.86, 3.86, 7.31], [-1.93, 5.79, 7.0], [-1.93, 5.79, 9.88], [-3.86, 3.86, 9.95], [-3.86, 3.86, 12.67], [-1.93, 5.79, 12.67], [-1.95, 5.78, 15.42], [-3.87, 3.84, 15.54], [-3.8, 3.7, 18.95], [-2.0, 5.78, 18.14], [-3.86, 7.72, 7.31], [-5.79, 5.79, 7.0], [-5.79, 5.79, 9.88], [-3.86, 7.72, 9.95], [-3.86, 7.72, 12.67], [-5.79, 5.79, 12.67], [-5.77, 5.8, 15.4], [-3.86, 7.75, 15.57], [-3.96, 7.79, 18.69], [-5.77, 5.8, 18.15], [-0.0, 0.0, 7.31], [1.93, 1.93, 7.0], [-9.65, 9.65, 9.88], [-0.0, 0.0, 9.95], [0.0, 0.0, 12.67], [1.93, 1.93, 12.67], [-9.65, 9.64, 15.36], [-0.01, 0.01, 15.48], [0.01, 0.08, 19.07], [-9.62, 9.61, 17.99], [-0.0, 3.86, 7.31], [-1.93, 1.93, 7.0], [-1.93, 1.93, 9.88], [-0.0, 3.86, 9.95], [-0.0, 3.86, 12.67], [-1.93, 1.93, 12.67], [-1.96, 1.88, 15.38], [-0.05, 3.82, 15.53], [-0.06, 3.58, 18.87], [-2.02, 1.7, 18.12], [-4.21, 4.25, 33.32], [-1.54, 3.89, 33.1], [-4.32, 8.86, 31.94], [-0.3, 3.11, 31.87], [-3.22, 7.42, 31.12], [-0.72, 6.68, 31.08], [-2.63, 4.83, 30.51], [0.02, 4.29, 30.46], [-3.47, 6.3, 29.44], [-1.16, 5.62, 29.38], [-4.64, 7.65, 28.51], [-1.98, 7.11, 28.41], [-3.91, 5.16, 27.97], [-1.42, 4.42, 27.89], [-4.37, 8.85, 26.93], [-0.24, 3.12, 26.87], [-3.18, 7.54, 25.94], [-0.69, 6.79, 25.86], [-2.63, 4.87, 25.43], [0.04, 4.32, 25.33], [-3.45, 6.36, 24.44], [-1.14, 5.65, 24.39], [-4.66, 7.62, 23.35], [-1.96, 7.06, 23.26], [-3.88, 5.22, 22.83], [-1.37, 4.46, 22.83], [-4.38, 8.78, 21.89], [-0.28, 3.14, 21.86], [-3.05, 8.04, 20.57], [-0.48, 6.62, 20.77], [0.93, 2.96, 33.32], [-7.97, 10.32, 33.1], [-3.03, 3.72, 31.94], [-6.73, 9.55, 31.87], [-1.93, 2.27, 31.12], [0.56, 1.54, 31.08], [2.51, 3.55, 30.51], [-10.27, 6.86, 30.46], [1.68, 5.02, 29.44], [0.13, 0.48, 29.38], [-3.36, 2.5, 28.51], [-0.69, 1.96, 28.41], [1.23, 3.88, 27.97], [-7.85, 10.85, 27.89], [-3.08, 3.7, 26.93], [-6.67, 9.55, 26.87], [-1.89, 2.39, 25.93], [0.59, 1.65, 25.82], [2.52, 3.56, 25.41], [-10.27, 6.88, 25.31], [1.7, 5.05, 24.43], [0.14, 0.49, 24.33], [-3.33, 2.51, 23.41], [-0.71, 1.89, 23.22], [1.22, 3.86, 22.84], [-7.89, 10.87, 22.69], [-3.03, 3.73, 21.96], [-6.7, 9.48, 21.85], [-1.73, 3.64, 20.4], [0.38, 1.69, 20.52], [-5.5, 9.39, 33.32], [-6.68, 5.18, 33.1], [2.11, 2.43, 31.94], [-5.44, 4.4, 31.87], [-8.36, 8.7, 31.12], [-5.87, 7.97, 31.08], [-7.78, 6.12, 30.51], [-5.13, 5.57, 30.46], [-8.61, 7.59, 29.44], [-6.3, 6.91, 29.38], [-9.79, 8.94, 28.51], [-7.12, 8.39, 28.41], [-9.06, 6.45, 27.97], [-6.57, 5.71, 27.89], [2.06, 2.41, 26.93], [-5.38, 4.4, 26.87], [-8.34, 8.82, 25.92], [-5.85, 8.07, 25.84], [-7.79, 6.14, 25.41], [-5.11, 5.59, 25.3], [-8.62, 7.63, 24.41], [-6.31, 6.9, 24.35], [-9.8, 8.91, 23.27], [-7.14, 8.34, 23.25], [-9.08, 6.42, 22.84], [-6.57, 5.71, 22.69], [2.04, 2.44, 21.8], [-5.35, 4.35, 21.84], [-7.99, 9.82, 20.33], [-5.87, 8.01, 20.54]], "relaxed_positions_A": [[-7.72, 7.72, 7.31], [-5.79, 9.65, 7.0], [-5.79, 9.65, 9.88], [-7.72, 7.72, 9.95], [-7.72, 7.72, 12.67], [-5.79, 9.65, 12.67], [-5.76, 9.69, 15.43], [-7.67, 7.75, 15.48], [-7.56, 8.01, 19.04], [-5.7, 9.84, 18.2], [-3.86, 3.86, 7.31], [-1.93, 5.79, 7.0], [-1.93, 5.79, 9.88], [-3.86, 3.86, 9.95], [-3.86, 3.86, 12.67], [-1.93, 5.79, 12.67], [-1.94, 5.79, 15.36], [-3.85, 3.85, 15.5], [-3.7, 3.73, 18.67], [-1.9, 5.77, 18.02], [-3.86, 7.72, 7.31], [-5.79, 5.79, 7.0], [-5.79, 5.79, 9.88], [-3.86, 7.72, 9.95], [-3.86, 7.72, 12.67], [-5.79, 5.79, 12.67], [-5.74, 5.83, 15.42], [-3.82, 7.77, 15.49], [-3.74, 7.8, 18.38], [-5.65, 5.85, 18.2], [-0.0, 0.0, 7.31], [1.93, 1.93, 7.0], [-9.65, 9.65, 9.88], [-0.0, 0.0, 9.95], [0.0, 0.0, 12.67], [1.93, 1.93, 12.67], [-9.66, 9.62, 15.37], [-0.02, -0.02, 15.4], [-0.31, 0.07, 19.27], [-9.78, 9.53, 17.96], [-0.0, 3.86, 7.31], [-1.93, 1.93, 7.0], [-1.93, 1.93, 9.88], [-0.0, 3.86, 9.95], [0.0, 3.86, 12.67], [-1.93, 1.93, 12.67], [-1.96, 1.88, 15.35], [-0.05, 3.81, 15.44], [-0.09, 3.53, 18.88], [-2.07, 1.67, 18.02], [-4.6, 4.38, 33.26], [-1.92, 4.02, 33.04], [-4.7, 9.0, 31.87], [-0.68, 3.25, 31.81], [-3.6, 7.55, 31.06], [-1.11, 6.82, 31.01], [-3.02, 4.97, 30.45], [-0.36, 4.42, 30.39], [-3.85, 6.44, 29.38], [-1.54, 5.76, 29.32], [-5.03, 7.78, 28.44], [-2.36, 7.24, 28.34], [-4.3, 5.3, 27.91], [-1.81, 4.55, 27.83], [-4.75, 8.98, 26.87], [-0.62, 3.25, 26.81], [-3.56, 7.68, 25.89], [-1.08, 6.93, 25.79], [-3.0, 5.0, 25.36], [-0.34, 4.47, 25.27], [-3.83, 6.48, 24.36], [-1.53, 5.8, 24.3], [-5.06, 7.76, 23.36], [-2.36, 7.24, 23.18], [-4.29, 5.32, 22.83], [-1.8, 4.64, 22.73], [-4.78, 8.86, 21.88], [-0.7, 3.27, 21.8], [-3.51, 8.23, 20.44], [-0.89, 7.12, 20.45], [0.55, 3.1, 33.26], [-8.35, 10.46, 33.04], [-3.42, 3.85, 31.87], [-7.11, 9.68, 31.81], [-2.31, 2.4, 31.06], [0.18, 1.67, 31.01], [2.13, 3.68, 30.45], [-10.65, 6.99, 30.39], [1.3, 5.15, 29.38], [-0.25, 0.61, 29.32], [-3.74, 2.64, 28.44], [-1.08, 2.1, 28.34], [0.85, 4.01, 27.91], [-8.24, 10.99, 27.83], [-3.47, 3.83, 26.87], [-7.05, 9.68, 26.81], [-2.28, 2.53, 25.87], [0.2, 1.78, 25.75], [2.14, 3.7, 25.35], [-10.66, 7.01, 25.24], [1.31, 5.18, 24.35], [-0.24, 0.62, 24.23], [-3.74, 2.66, 23.28], [-1.1, 2.04, 23.15], [0.81, 4.01, 22.81], [-8.27, 11.05, 22.55], [-3.43, 3.88, 21.86], [-7.04, 9.57, 21.86], [-2.05, 3.76, 20.29], [0.11, 1.86, 20.44], [-5.88, 9.53, 33.26], [-7.07, 5.31, 33.04], [1.73, 2.57, 31.87], [-5.83, 4.53, 31.81], [-8.75, 8.84, 31.06], [-6.25, 8.1, 31.01], [-8.16, 6.25, 30.45], [-5.51, 5.71, 30.39], [-8.99, 7.72, 29.38], [-6.68, 7.04, 29.32], [-10.17, 9.07, 28.44], [-7.51, 8.53, 28.34], [-9.44, 6.58, 27.91], [-6.95, 5.84, 27.83], [1.68, 2.55, 26.87], [-5.77, 4.54, 26.81], [-8.73, 8.94, 25.88], [-6.24, 8.17, 25.81], [-8.2, 6.26, 25.35], [-5.49, 5.73, 25.26], [-9.01, 7.77, 24.35], [-6.71, 7.01, 24.31], [-10.15, 8.99, 23.22], [-7.49, 8.56, 23.33], [-9.4, 6.57, 22.77], [-6.96, 5.83, 22.68], [1.61, 2.76, 21.6], [-5.74, 4.51, 21.75], [-8.25, 9.71, 20.31], [-6.32, 7.98, 20.75]], "largest_force_eV_per_A": 0.074}, "notes_on_the_results": {"known_limit": "Where our DFT code holds a lanthanide's 4f shell in the core, it uses pslibrary's PAW files with an added f projector. That projector was set by agreement with VASP, so a repeat in VASP isn't wholly independent. ", "warnings": ["The joined cell has rearranged, moving an atom of O in MoO₂ by 1.3 Å, and another search could end elsewhere."]}, "run_times": ["structure search with the learned potential PET-MAD and D3 (140 atoms): 263 s on 16 vCPUs (AMD EPYC).", "r²SCAN+rVV10 relaxation of a slab in our DFT code, 4 runs (50 to 140 atoms): 87 to 2,283 s each on 16 vCPUs (AMD EPYC, Intel Xeon).", "r²SCAN+rVV10 single point of a slab in our DFT code, 3 runs (50 to 140 atoms): 62 to 395 s each on 16 vCPUs (AMD EPYC)."]}